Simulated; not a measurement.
{"material": "amorphous SiO₂/largely crystalline HfO₂ with an oxide layer of 75% Na and 25% Sn", "family": "dipole layers between amorphous silica and largely crystalline hafnia", "design": {"dopant": "Sn", "codopant": "Na", "share": 75}, "added_cations_1e14_per_cm2": {"Na": 5.44, "Sn": 1.81}, "method": "Learned potentials made this structure. NEP89 quenched the two films, and PET-MAD relaxed them, and then, with every mass set to 25 u, melted the middle of the stack at 5000 K, held it at 3200 K for 4.5 ps, cooled it to 1400 K in 9 ps and then to 100 K, and relaxed it. r²SCAN at 500 eV (PAW, Γ point, dipole correction) then relaxed it for up to 12 steps, towards 0.12 eV/Å. Atoms tagged 0 stayed where the potentials put them, and those tagged 2 moved as one body. The undoped stacks' and crystalline oxides' values were calculated beforehand in the DFT code, with the same PAW files. A threshold shift is the vacuum step of a blank, which is the same stack with a layer of HfO₂, less this stack's.", "check_against_measurements": "This method missed its check: for six elements, differences between mean shifts were 0.32 V off, where 0.25 was allowed and predicting no change gives 0.44. That supports a large change's direction, and not its size. The other quantities are unchecked. No measured shift was compared for Na. No measured shift was compared for Sn.", "limits": "There is no silicon channel, gate metal or fixed charge, and the layer was put at the interface by hand. The potentials have no explicit long-range electrostatics. PET-MAD's energies favour large dipoles more than r²SCAN's do, so it probably exaggerates differences between layers. The slab's free faces can set its gap. The melt's height is fixed by an assumed volume for each oxide, which the added thickness mostly repeats.", "note": "This is one small glass. Its step scatters from glass to glass by 0.6 to 1.2 V, depending on the layer, so only the mean of many is a prediction. A state's shares are as the DFT code divides it among the atoms, and another division would give other shares.", "zero_of_the_shifts": "The blank only adds HfO₂ to HfO₂, which should shift nothing, yet its vacuum step lies 0.26 ± 0.05 V from that of the stack with no layer, for an unknown cause. So the zero of these shifts is unsure by about that much, and those from the blank were mostly more negative than the measured ones.", "threshold_shift_of_all_cells_V": {"mean": -1.238, "standard_error": 0.077, "cells": 121, "mean_from_the_stack_with_no_layer": -0.966}, "r2SCAN": {"vacuum_step_hafnia_less_silica_eV": -0.185, "slab_gap_eV": 2.341, "highest_filled_state_shares": {"O": 0.94, "Si": 0.0, "Hf": 0.06, "Na": 0.0, "Sn": 0.0}, "lowest_empty_state_shares": {"O": 0.53, "Si": 0.1, "Hf": 0.0, "Na": 0.03, "Sn": 0.33}, "threshold_shift_V": -0.784, "largest_force_left_eV_per_angstrom": 0.109, "dopants": {"Na": {"effective_coordination_number": 3.34, "oxygen_bond_angstrom": 2.339, "share_of_its_oxygens_on_Si": 0.5, "share_of_its_oxygens_on_Hf": 0.78}, "Sn": {"effective_coordination_number": 5.34, "oxygen_bond_angstrom": 2.072, "share_of_its_oxygens_on_Si": 0.55, "share_of_its_oxygens_on_Hf": 0.45}}, "Si_O_Si_bridges": 41, "oxygens_on_one_Si": 14, "O_O_bonds": 0}, "structure_from_the_learned_potentials": {"cell_angstrom": [10.5, 10.5, 29.0], "elements": "O O O Si O O Si O O Si Si Si O O Si Si O Si O Si O Si Si Si O O Si O Si O O O Si Si O O Si O O Si O O Si O O O O O O O O O O Si O Si Si O O Si O O O O O O O O Si O O O O Hf Hf O O O O O O O O Hf Hf O O Hf O O O Hf O O O O Hf Hf O O O O Hf O Hf O O O Hf O Hf Hf O O O O O Hf Hf Hf O O O Hf Hf O O Hf O Hf O O O Hf O Hf O O O O Hf O Hf O O Na O Sn Na O Na O O Na Na Na Sn O O", "tags": "011011110011110001000010000011011101011110111101000011001110011110001010212112212221211212111111112222111222212212111221122122111222221121122211111111111111111", "positions_angstrom": [[9.99, 1.163, 5.58], [2.145, 6.093, 15.69], [5.669, 5.416, 14.741], [6.334, 0.602, 7.369], [10.272, 8.336, 9.544], [2.645, 4.175, 17.566], [9.357, 3.51, 11.144], [10.018, 8.387, 12.059], [8.33, 4.993, 8.072], [7.31, 4.896, 9.336], [1.147, 2.812, 9.034], [5.926, 7.101, 10.973], [6.363, 8.685, 10.773], [1.474, 9.843, 10.945], [10.016, 8.405, 7.96], [2.273, 7.023, 7.19], [2.165, 5.665, 6.292], [0.069, 4.977, 13.298], [5.89, 4.426, 8.656], [10.462, 2.546, 6.369], [2.137, 4.033, 8.361], [7.879, 7.685, 6.146], [2.508, 7.447, 16.504], [8.198, 4.75, 6.455], [9.816, 9.944, 7.459], [5.176, 10.099, 6.817], [4.969, 8.501, 7.039], [7.59, 0.715, 6.351], [3.016, 8.677, 13.89], [6.983, 6.266, 10.092], [8.616, 7.689, 7.584], [2.11, 2.663, 15.588], [2.9, 4.033, 12.144], [0.667, 8.464, 10.882], [2.608, 6.528, 8.715], [9.214, 2.297, 12.182], [9.007, 10.452, 6.134], [3.139, 8.663, 15.535], [2.761, 4.798, 10.721], [5.706, 9.556, 9.543], [1.409, 8.584, 13.722], [3.49, 7.952, 6.595], [6.204, 3.783, 14.641], [10.396, 6.476, 13.881], [9.615, 4.879, 12.005], [3.878, 7.297, 13.569], [8.546, 9.016, 5.383], [7.918, 3.766, 10.344], [6.987, 0.029, 8.734], [0.841, 7.789, 7.239], [8.214, 6.169, 5.612], [1.482, 3.083, 6.008], [4.354, 6.849, 10.696], [4.911, 6.063, 13.425], [6.249, 7.796, 6.301], [5.566, 3.624, 7.257], [2.859, 6.354, 10.276], [10.145, 4.032, 14.544], [0.145, 3.417, 10.176], [2.477, 4.132, 6.776], [10.492, 2.224, 7.951], [3.544, 9.973, 13.038], [4.633, 0.109, 10.17], [6.136, 6.661, 12.518], [6.674, 3.22, 13.208], [5.664, 2.043, 7.569], [4.088, 3.887, 6.629], [4.992, 8.235, 8.628], [10.381, 8.078, 13.642], [6.736, 4.058, 6.208], [1.712, 7.215, 11.049], [9.41, 3.754, 6.025], [3.602, 0.481, 21.604], [8.558, 2.334, 14.139], [2.189, 5.737, 22.088], [3.3, 2.445, 12.028], [7.578, 5.618, 20.06], [8.81, 2.239, 23.568], [8.812, 9.235, 23.569], [7.738, 4.18, 18.051], [1.074, 0.488, 21.803], [6.325, 3.989, 21.804], [0.752, 9.238, 23.615], [1.195, 4.334, 16.078], [10.106, 0.487, 23.196], [9.267, 8.782, 14.543], [2.426, 8.885, 19.939], [2.19, 9.237, 22.089], [7.598, 3.627, 15.43], [8.811, 5.739, 23.571], [10.026, 8.791, 19.633], [9.348, 4.111, 19.22], [2.545, 2.277, 19.96], [8.328, 0.252, 17.826], [9.993, 6.152, 19.3], [3.367, 0.836, 17.379], [4.298, 7.524, 19.52], [3.74, 2.631, 16.749], [8.853, 7.482, 21.611], [3.56, 9.235, 23.562], [8.854, 0.483, 21.612], [0.751, 2.238, 23.616], [9.577, 0.393, 19.436], [4.7, 9.66, 19.101], [0.962, 7.547, 19.236], [6.326, 0.49, 21.803], [3.6, 3.985, 21.605], [1.072, 3.987, 21.801], [4.853, 7.487, 23.19], [0.955, 0.259, 18.676], [7.442, 9.238, 22.096], [2.188, 2.238, 22.088], [7.31, 2.408, 20.047], [5.999, 2.238, 23.617], [4.779, 3.109, 18.506], [5.068, 2.826, 15.305], [1.18, 7.911, 17.303], [4.853, 0.486, 23.189], [10.106, 3.987, 23.195], [3.229, 4.175, 19.476], [3.648, 7.22, 17.649], [1.075, 7.487, 21.802], [6.326, 7.489, 21.805], [6.365, 3.996, 19.415], [4.853, 3.987, 23.189], [6.0, 5.737, 23.617], [9.631, 1.154, 15.402], [6.549, 9.548, 18.272], [7.634, 9.366, 19.995], [7.44, 2.239, 22.095], [3.558, 2.236, 23.559], [3.56, 5.739, 23.56], [0.753, 5.736, 23.615], [10.105, 7.487, 23.194], [7.489, 0.604, 14.101], [8.341, 7.452, 19.378], [3.602, 7.483, 21.604], [6.397, 9.644, 16.238], [10.006, 2.313, 19.564], [8.85, 3.986, 21.612], [7.441, 5.738, 22.097], [6.0, 9.24, 23.616], [2.854, 0.365, 19.245], [8.185, 8.05, 17.496], [1.597, 4.476, 12.999], [5.815, 2.764, 11.266], [2.232, 5.938, 19.928], [8.327, 10.148, 15.78], [5.274, 0.46, 14.584], [4.205, 4.742, 12.813], [8.646, 5.378, 16.328], [10.373, 4.287, 17.46], [2.114, 1.683, 9.645], [5.824, 7.19, 16.466], [8.081, 9.697, 12.379], [1.113, 0.685, 16.399], [2.925, 0.625, 11.166], [6.159, 7.596, 18.804], [4.81, 5.466, 19.674]]}, "structure_after_r2SCAN": {"cell_angstrom": [10.5, 10.5, 29.0], "elements": "O O O Si O O Si O O Si Si Si O O Si Si O Si O Si O Si Si Si O O Si O Si O O O Si Si O O Si O O Si O O Si O O O O O O O O O O Si O Si Si O O Si O O O O O O O O Si O O O O Hf Hf O O O O O O O O Hf Hf O O Hf O O O Hf O O O O Hf Hf O O O O Hf O Hf O O O Hf O Hf Hf O O O O O Hf Hf Hf O O O Hf Hf O O Hf O Hf O O O Hf O Hf O O O O Hf O Hf O O Na O Sn Na O Na O O Na Na Na Sn O O", "tags": "011011110011110001000010000011011101011110111101000011001110011110001010212112212221211212111111112222111222212212111221122122111222221121122211111111111111111", "positions_angstrom": [[9.99, 1.163, 5.58], [2.305, 6.74, 15.759], [5.808, 5.56, 14.754], [6.334, 0.602, 7.369], [10.285, 8.332, 9.541], [2.714, 4.834, 17.564], [9.378, 3.583, 11.174], [10.112, 8.443, 12.073], [8.33, 4.993, 8.072], [7.31, 4.896, 9.336], [1.132, 2.84, 9.042], [5.962, 7.141, 10.956], [6.389, 8.718, 10.752], [1.529, 9.867, 10.855], [10.016, 8.405, 7.96], [2.273, 7.023, 7.19], [2.165, 5.665, 6.292], [0.132, 5.054, 13.274], [5.89, 4.426, 8.656], [10.462, 2.546, 6.369], [2.137, 4.033, 8.361], [7.879, 7.685, 6.146], [2.734, 8.105, 16.512], [8.198, 4.75, 6.455], [9.816, 9.944, 7.459], [5.176, 10.099, 6.817], [4.969, 8.501, 7.039], [7.59, 0.715, 6.351], [3.153, 8.875, 13.797], [6.982, 6.288, 10.046], [8.616, 7.689, 7.584], [2.218, 3.281, 15.628], [2.979, 4.101, 12.155], [0.716, 8.495, 10.858], [2.608, 6.528, 8.715], [9.294, 2.377, 12.224], [9.007, 10.452, 6.134], [3.376, 9.18, 15.394], [2.859, 4.83, 10.712], [5.715, 9.569, 9.532], [1.553, 8.705, 13.686], [3.49, 7.952, 6.595], [6.346, 3.925, 14.658], [10.59, 6.562, 13.894], [9.654, 4.976, 11.996], [4.031, 7.481, 13.599], [8.546, 9.016, 5.383], [7.932, 3.804, 10.369], [6.987, 0.029, 8.734], [0.841, 7.789, 7.239], [8.214, 6.169, 5.612], [1.482, 3.083, 6.008], [4.383, 6.908, 10.702], [4.998, 6.182, 13.456], [6.249, 7.796, 6.301], [5.566, 3.624, 7.257], [2.902, 6.386, 10.276], [10.19, 4.186, 14.559], [0.132, 3.476, 10.157], [2.477, 4.132, 6.776], [10.492, 2.224, 7.951], [3.626, 10.115, 12.845], [4.633, 0.13, 10.091], [6.21, 6.702, 12.489], [6.859, 3.422, 13.226], [5.664, 2.043, 7.569], [4.088, 3.887, 6.629], [4.992, 8.235, 8.628], [10.526, 8.182, 13.655], [6.736, 4.058, 6.208], [1.749, 7.238, 11.043], [9.41, 3.754, 6.025], [3.812, 1.278, 21.566], [8.72, 2.444, 14.233], [2.399, 6.535, 22.051], [3.378, 2.52, 12.005], [7.79, 6.405, 20.013], [9.02, 3.036, 23.531], [9.022, 10.032, 23.532], [7.831, 5.065, 17.948], [1.284, 1.286, 21.766], [6.535, 4.787, 21.766], [0.962, 10.036, 23.578], [1.323, 4.986, 16.079], [10.316, 1.285, 23.158], [9.416, 8.889, 14.55], [2.601, 9.655, 19.915], [2.4, 10.035, 22.051], [7.672, 3.658, 15.53], [9.021, 6.537, 23.533], [10.228, 9.574, 19.592], [9.46, 4.903, 19.172], [2.746, 3.07, 19.929], [8.436, 0.998, 17.83], [10.206, 6.912, 19.28], [3.581, 1.48, 17.406], [4.516, 8.293, 19.523], [3.854, 3.257, 16.743], [9.063, 8.28, 21.574], [3.77, 10.033, 23.524], [9.064, 1.281, 21.575], [0.961, 3.036, 23.579], [9.722, 1.189, 19.391], [4.855, 10.448, 19.211], [1.159, 8.319, 19.215], [6.536, 1.288, 21.766], [3.81, 4.782, 21.568], [1.282, 4.785, 21.763], [5.063, 8.285, 23.153], [1.118, 1.062, 18.666], [7.652, 10.036, 22.059], [2.398, 3.036, 22.051], [7.537, 3.255, 19.982], [6.209, 3.036, 23.579], [4.949, 3.924, 18.415], [5.128, 3.038, 15.254], [1.455, 8.716, 17.285], [5.063, 1.284, 23.151], [10.316, 4.785, 23.157], [3.411, 4.957, 19.425], [3.9, 7.938, 17.634], [1.285, 8.284, 21.765], [6.536, 8.287, 21.768], [6.527, 4.807, 19.348], [5.063, 4.785, 23.152], [6.21, 6.535, 23.58], [9.87, 1.243, 15.392], [6.648, 10.421, 18.35], [7.849, 10.142, 19.971], [7.65, 3.036, 22.058], [3.768, 3.033, 23.522], [3.77, 6.536, 23.523], [0.963, 6.534, 23.578], [10.315, 8.284, 23.157], [7.652, 0.738, 14.232], [8.569, 8.243, 19.323], [3.812, 8.281, 21.566], [6.544, 10.057, 16.391], [10.158, 3.12, 19.49], [9.06, 4.784, 21.575], [7.651, 6.536, 22.06], [6.21, 10.038, 23.579], [2.99, 1.135, 19.276], [8.632, 8.786, 17.385], [1.64, 4.529, 12.953], [5.832, 2.853, 11.419], [2.458, 6.74, 19.886], [8.569, 10.294, 15.936], [5.381, 0.7, 14.836], [4.229, 4.87, 12.881], [8.695, 5.561, 15.996], [10.443, 5.034, 17.376], [2.107, 1.725, 9.652], [6.062, 7.779, 16.596], [8.29, 9.881, 12.539], [1.361, 1.151, 16.361], [2.969, 0.674, 11.133], [6.407, 8.428, 18.789], [5.009, 6.263, 19.644]]}, "run_times": ["melt and quench of 2 cells with the learned potential PET-MAD, 64 runs (159 atoms): 3,221 to 5,228 s each on 4 vCPUs (AMD EPYC, Intel Xeon).", "r²SCAN relaxation, 124 runs (159 atoms): 97 to 925 s each on 16 vCPUs (AMD EPYC, Intel Xeon).", "HSE06 single point, 4 runs (159 atoms): 355 to 766 s each on 16 vCPUs (AMD EPYC, Intel Xeon)."]}